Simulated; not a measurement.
{"formula": "MnCo", "space_group": "Pm-3m", "property": "magnetic moments under pressure", "method": {"name": "r²SCAN, from cells of slightly less and more volume with the shape and atoms relaxed, at 0 K", "program": "dft", "known_error": "In our tests of r²SCAN on three strongly magnetic metals, the net moment's fall with pressure was within 12% of the measured one in two of them, but three times too small in YFe₂, and in 29 crystals whose d ln m/d ln V was 1 or more, another meta-GGA found no magnetic order in half, and typically differed by a factor of two in the rest."}, "notes": ["r²SCAN can give V, Cr or Mn moments that are too large, or that the real metal lacks, and may then make it far too soft. In one test, on ten metals in which a third or more of the atoms were of those elements and had at least 1 μB, three bulk moduli were 24 to 43% below the measured ones, and the rest within 18%.", "The remaining notes are on the crystal's structure and ground state.", "r²SCAN puts the magnetic metals Cr, Fe and Co too low in energy beside many of their compounds, so one that has been made can seem unstable, most of all where that element is among its competing phases.", "r²SCAN can give a metal moments that are too large, or that the real one lacks, and can choose the wrong order.", "r²SCAN's large moments on Mn made several metals' volumes over 5% too large in our tests."], "values": {"log_moment_slope_with_log_volume": 0.26, "hydrostatic_bulk_modulus_GPa": 204}, "structure": {"cell": {"a": 2.841}, "sites": [["Mn", "1a", 0, 0, 0], ["Co", "1b", 0.5, 0.5, 0.5]], "relaxed_in": "r²SCAN", "starting_structure": "a calculated one from the Materials Project"}, "ground_state": {"method": "r²SCAN", "program": "dft", "energy_above_hull_meV_per_atom": 71, "magnetic_order": "ferromagnetic"}, "notes_on_the_results": {"notes": ["With 2% less and more volume (steps of 0.02 in ln V), and the shape and atoms relaxed, in the same magnetic order, the pressure changes by +4.30 and −3.88 GPa, which is a bulk modulus of 204 GPa.", "The integral of the spin density's size, which is 2.24 μB per atom, changes by −0.51% when squeezed and by +0.53% when stretched, so d ln m/d ln V is 0.26. The net moment changes by −0.005 and +0.007 μB per formula unit."]}, "run_times": {"this_property": ["r²SCAN relaxation in a fixed cell, 3 runs (2 atoms, 9,826 k-points, spin-polarised, 1 step): 11 to 12 s each on 4 vCPUs (AMD EPYC), summing to 34 s."]}}